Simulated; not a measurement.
{"formula": "V2WRh5", "space_group": "Pbam", "property": "relaxed structure and formation energy", "method": {"name": "r²SCAN", "program": "dft", "known_error": "On alloys and other crystals with few anions or none in our tests, it missed measured formation enthalpies by 0.05 eV per atom and volumes by 1.5% on average. Its competing phases and elements may have used any of our builds. Put on one zero, their energies agreed within 0.13 meV per atom in nine of ten, but about one magnetic run in fifty ended in another state."}, "notes": ["A learned potential took the relaxation's first steps, and DFT finished it. No distortion of lower symmetry was looked for, except any that an order of spins or orbitals brings, so the crystal may be unstable against one.", "The values with spin–orbit coupling rest on a further run, with no atom moved. All the others leave it out.", "The hull is built from a list of measured and predicted phases of these elements, in the same method. Most of those were relaxed by a learned potential and then loosely by DFT, which in a few left the potential's cell as it was.", "In our tests the cohesive energies of 22 transition metals missed by 0.4 eV per atom on average, and a compound carries its elements' errors in proportion.", "The states at the Fermi level are averaged over about 0.1 eV.", "A label such as Rh1 counts that element's sites, in the structure's order.", "The formation energy is relative to bcc V, bcc W and fcc Rh.", "Our list of phases has no other structure of this formula, so none was compared."], "values": {"formation_energy_eV_per_atom": -0.321, "energy_above_hull_meV_per_atom": 52, "cohesive_energy_eV_per_atom": 5.89, "band_gap_eV": 0.0, "states_at_fermi_level_per_eV_per_atom": 0.66, "unenhanced_sommerfeld_coefficient_mJ_per_K2_per_mol_of_atoms": 1.54, "density_g_per_cm3": 12.06, "volume_Å3_per_atom": 13.77, "magnetic_order": "none", "formation_energy_with_spin_orbit_eV_per_atom": -0.317, "band_gap_with_spin_orbit_eV": 0.0, "states_at_fermi_level_with_spin_orbit_per_eV_per_atom": 0.66, "dimensions_of_bonding": 3, "is_polar": false, "nearest_neighbours_Å": {"V–Rh": 2.65, "W–Rh": 2.66}, "neighbours": {"V": "10 Rh at 2.65 to 2.74 Å and 2 W at 2.75 Å [cuboctahedron]", "W": "8 Rh (4 at 2.66, 2 at 2.68 and 2 at 2.70 Å) and 4 V at 2.75 Å [cuboctahedron]", "Rh1": "4 V at 2.67 Å, 6 Rh (4 at 2.69 and 2 at 2.72 Å) and 2 W at 2.70 Å [cuboctahedron]", "Rh2": "4 V at 2.65 to 2.74 Å, 2 W at 2.66 Å and 6 Rh (2 at 2.69 and 4 at 2.70 Å) [cuboctahedron]", "Rh3": "4 V at 2.66 Å, 1 W at 2.68 Å and 7 Rh (6 at 2.70 and 1 at 2.72 Å) [cuboctahedron]"}, "shortest_distances_of_other_pairs_Å": {"V–V": 3.75, "W–W": 3.79}, "lowest_mixture_of_other_formulas": [{"formula": "VRh3", "space_group": "P6_3/mmc", "share_of_atoms": 0.75, "formation_energy_eV_per_atom": -0.424, "structure_is_from": "the Materials Project"}, {"formula": "VRh", "space_group": "Cmmm", "share_of_atoms": 0.125, "formation_energy_eV_per_atom": -0.442, "structure_is_from": "the Materials Project"}, {"formula": "W", "share_of_atoms": 0.125}], "energy_above_that_mixture_meV_per_atom": 52}, "structure": {"cell": {"a": 5.393, "b": 10.794, "c": 3.786}, "sites": [["V", "4g", 0.2346, 0.3704, 0], ["W", "2b", 0, 0, 0.5], ["Rh", "2d", 0, 0.5, 0.5], ["Rh", "4g", 0.2434, 0.1227, 0], ["Rh", "4h", 0.0122, 0.752, 0.5]], "relaxed_in": "r²SCAN", "before_relaxation": {"source": "a calculated one from the Alexandria database", "space_group": "Pbam", "cell": {"a": 5.428, "b": 10.865, "c": 3.837}, "sites": [["V", "4g", 0.2362, 0.3712, 0], ["W", "2b", 0, 0, 0.5], ["Rh", "2d", 0, 0.5, 0.5], ["Rh", "4g", 0.2429, 0.1225, 0], ["Rh", "4h", 0.0115, 0.7521, 0.5]]}}, "notes_on_the_results": {"notes": ["The VRh₃ in the mixture lies 9 meV per atom below a measured form, which is in space group Pm-3m (COD 1523066).", "No lower state came from starting with parallel or opposed spins."]}, "run_times": {"relaxation_and_ground_state": ["The learned potential PET-OMat, first guess at the structure, which DFT may not use (16 atoms): 9 s on 4 vCPUs (AMD EPYC).", "r²SCAN single point, 3 runs (16 atoms): from 23 s (160 k-points, light settings) to 28 s (48 k-points, spin-polarised) on 4 vCPUs (Intel Xeon), summing to 75 s.", "r²SCAN single point, 9 runs: from 9 s (16 atoms, 140 k-points, spin-polarised, light settings) to 61 s (32 atoms, 80 k-points, spin-polarised, light settings) on 16 vCPUs (Intel Xeon), summing to 4.5 min.", "r²SCAN relaxation, 2 runs (16 atoms): 10 s (180 k-points, 5 steps) and 36 s (420 k-points, 4 steps) on 16 vCPUs (Intel Xeon).", "r²SCAN single point with band energies (16 atoms, 216 k-points, bands at 202 k-points): 36 s on 16 vCPUs (Intel Xeon).", "r²SCAN single point with density of states (16 atoms, 96 k-points, 768-point k-mesh for the density of states): 11 s on 16 vCPUs (Intel Xeon).", "r²SCAN+SOC single point with density of states (16 atoms, 96 k-points, 768-point k-mesh for the density of states): 89 s on 16 vCPUs (Intel Xeon).", "Together these used 2.1 vCPU-hours."]}}